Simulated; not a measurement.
{"property": "binding of a point defect to a dislocation", "host": "SiC", "host_structure": "4H", "dislocation": "basal 30° Shockley partial", "burgers_vector": "1/3⟨1-100⟩, 1.78 Å long", "line": "⟨11-20⟩", "glide_plane": "(0001)", "core": "Si core", "form": "glide set, with its core atoms paired along the line", "defect": "interstitial B", "series": ["Interstitials at the basal 30° Shockley partial (Si core) in 4H-SiC, by defect", "Interstitial B at the dislocations of 4H-SiC, by dislocation"], "definition": "The defect's energy in the perfect crystal less that at its best place found at the core, each over the same cell without it, so that a positive value means attraction. The defect is defined by the atoms added and removed, and may take any shape. The main value has the Fermi level at the middle of each method's own gap, and on each side the charge that HSE06 makes stable there, among those found. The cores' own bands keep their filling.", "cell": "A periodic cell of 896 atoms, 12.3 Å long along the line, has two straight dislocations of opposite sign, joined by a ribbon of single Shockley stacking fault. Each lies 17 Å from the nearest other, and the cell was strained to cancel its mean stress, except along the line. The two cores are chemically unlike. One dislocation takes the defect.", "method": "Plane-wave PAW DFT in our DFT code, at 0 K, with no vibrations or spin–orbit coupling. Every run has a cutoff of 330 eV (the middle of its fade, and below the program's default for many elements) and Gaussian smearing of 0.01 eV. r²SCAN relaxed the structures, at its own lattice. The values in HSE06 and a dielectric-dependent r²SCAN hybrid (15.1% exact exchange, which is 1/ε∞ in r²SCAN) are single points on those. Each supercell's energy follows our DFT code's search for lower electronic states, magnetic ones included. The reference is a perfect supercell of 896 atoms with the same length along the line. Forces are under 0.02 eV/Å, at the k-point (¼, ¼, ¼). Charged cells have Kumagai and Oba's correction, with r²SCAN's static permittivity (a mean of 10.0), and the two cells are aligned by the potential at the atoms farthest from the cores. A charge counts only where our own test finds its carriers bound to the defect, and not spread through the cell or along a core. A carrier that only a hybrid's own relaxation would trap is missed.", "search": "At the core the learned potential PET-MAD made 96 relaxations, from unlike hollows and other places and from random leaps. At each charge of the main search another learned potential relaxed 76 starts. In 232 more in all, the interstitial had changed places with a near atom. DFT relaxed 24 structures: the lowest of those, and at other charges its own lowest and some with a bond opened. The perfect crystal was searched likewise, with 31 in DFT.", "known_errors": "This kind of calculation missed its small check against measurements. In Si, r²SCAN binds neutral O 44% and neutral B 90% more strongly than measured, and neutral Au 53% more weakly, though measurements average over sites. A weaker check of sites, mostly against images of nitride alloys, passed with 9 of 10: in eight cases in GaN, AlN and diamond (four from one experiment) r²SCAN puts the solute on the observed side of the core, as its size alone would, and in GaN it picks the dislocation that gathers more Al, but not the one that gathers more Mg. Binding energies in other hosts, and the charge levels, are unchecked. In 15 repeats, a cell with 1.8 times the atoms changed r²SCAN's binding by 0.025 eV (3%) on average, and by up to 0.08 eV (20%) for a charged dopant in GaAs. In 5, a longer line changed it by 0.016 eV (1%) on average. In 29 random cases, two searches from different seeds, one twice as wide and neither with exchanges of atoms, gave main values within 0.05 eV in 25. For a vacancy and an interstitial in SiC they differed by 0.6 and 0.7 eV (19 and 66%). In 6 cases the energy at some charge differed by over 0.1 eV, so the other charges and the levels are less sure. On 67 bindings in 14 semiconductors, r²SCAN in VASP differed by 0.024 eV (2%) on average, and at most by 0.18 eV (43%), for Cu in InP. That leaves out five in which VASP ended in another spin state, and those in which it gave no value. In 58 tests of r²SCAN, PBEsol and RPBE on small cells, these settings gave forces within 0.5% of those at 600 eV with the default cores.", "charge": {"at_the_core": 1, "in_the_perfect_crystal": 1}, "binding_energy_eV": {"r²SCAN": 2.37, "HSE06": 2.33, "dielectric-dependent r²SCAN hybrid": 2.49}, "agreement": "All find attraction. They span 0.16 eV, or 7% of their mean size.", "by_charge": {"+3": {"r²SCAN at the core": "2 C + 2 Si at 1.60–1.98 Å, 0.0 μB, but not stable while the clean core is neutral, so the core itself may hold these carriers", "r²SCAN in the perfect crystal": "4 C at 1.74–1.75 Å, 0.0 μB"}, "+2": {"r²SCAN at the core": "not calculated", "r²SCAN in the perfect crystal": "3 C at 1.67 Å, 1.0 μB"}, "+1": {"r²SCAN at the core": "2 C at 1.42 Å, 0.0 μB", "r²SCAN in the perfect crystal": "3 C at 1.74 Å, 0.0 μB", "binding_eV": {"r²SCAN": 2.37, "HSE06": 2.33}}, "0": {"r²SCAN at the core": "2 C at 1.47 Å, 1.0 μB", "r²SCAN in the perfect crystal": "1 C + 1 Si at 1.39–1.87 Å, 1.0 μB", "binding_eV": {"r²SCAN": 2.8}}, "−1": {"r²SCAN at the core": "1 C + 4 Si at 1.92–2.08 Å, 0.0 μB", "r²SCAN in the perfect crystal": "1 C + 1 Si at 1.45–1.88 Å, 0.0 μB", "binding_eV": {"r²SCAN": 2.66, "HSE06": 2.71}}, "−3": {"r²SCAN at the core": "leaves electrons in a band", "r²SCAN in the perfect crystal": "leaves electrons in a band"}}, "charge_levels": {"about": "Transitions between the charges that count, in eV above the perfect crystal's valence edge, so with no shallow, hydrogen-like ones. HSE06 has only the charges that r²SCAN makes stable in or near its gap, at the core or in the crystal. The core's are given only within the window in which the clean core stays neutral, as judged by the clean array's bands and by opening a bond to trap two carriers.", "r²SCAN": {"crystal's_gap": 2.61, "in_the_perfect_crystal": {"+3/+2": 0.56, "+2/+1": 1.12, "+1/−1": 2.16}, "window": [0.44, 2.44], "at_the_core": {"+1/0": 1.97, "0/−1": 2.06}, "binding_eV_with_the_Fermi_level_at_the_window's_ends": [1.57, 2.66]}, "HSE06": {"crystal's_gap": 3.14, "in_the_perfect_crystal": {"+3/+2": 1.02, "+2/+1": 1.48, "+1/−1": 2.61}, "window": [0.72, 2.96], "at_the_core": {"+1/0": 2.41, "0/−1": 2.43}, "binding_eV_with_the_Fermi_level_at_the_window's_ends": [1.27, 2.71]}}, "by_place": {"about": "r²SCAN's binding at each unlike place that it relaxed, with the charge +1 there and in the perfect crystal.", "columns": ["x from the core's middle (Å)", "y", "the clean site's volume (% over the crystal's)", "nearest atoms", "binding (eV)"], "rows": [[-0.2, -2.9, 5.1, "2 C at 1.42 Å", 2.37], [-0.7, -2.4, 3.2, "1 C + 1 Si at 1.36–1.85 Å", 1.69], [-0.9, -1.8, 3.3, "2 C at 1.50–1.73 Å", 1.68], [0.3, -2.7, 3.9, "1 C + 1 Si at 1.35–1.82 Å", 1.27], [-0.5, 0.8, 2.0, "2 C + 2 Si at 1.59–1.96 Å", 0.97]]}, "structures_in_r²SCAN": {"about": "Of the main states. Atoms are given in Å from the guest, with z along the line, and at the core y normal to (0001). The crystal's nearest neighbours are 1.89 Å apart. An interstitial's clean site is the six nearest atoms of the clean cell. A Löwdin charge depends on its basis, and suits only a comparison of the two places.", "clean_core": {"period_ang": 6.16, "in_6.16_ang_of_line": {"rings_of_3_4_5_or_7_atoms": {"5": 3}, "atoms_without_their_four_usual_neighbours": {"Si bonded to 3 C and 1 Si": 2}}, "shortest_and_longest_bonds_ang": {"Si–C": [1.83, 1.99], "Si–Si": [2.36, 2.36]}, "least_and_greatest_bond_angle_deg": [91, 124]}, "at_the_core": {"ang_from_the_core's_middle": 2.9, "side": "away from the extra half-plane (stretched)", "clean_site's_Voronoi_volume_percent_over_the_crystal's": 5.1, "electron's_potential_energy_at_the_clean_site_over_the_far_atoms'_eV": -0.22, "nearest_atoms": "2 C at 1.42 Å", "host_atoms_that_moved_over_0.3_bonds": 2, "Lowdin_charge_e": 0.21, "moment_added_to_the_cell_muB": 0.0, "charge_correction_eV": 0.07, "atoms": ["B 0.00 0.00 0.00", "C 0.21 -0.13 -1.39", "C 0.10 -0.05 1.41", "Si -1.40 0.89 -1.41", "Si -0.07 -1.99 1.30", "Si 1.92 0.66 -1.52", "Si 1.89 0.65 1.56", "Si -0.06 -1.96 -1.79", "C -1.03 -2.53 -0.29", "C 2.75 0.00 0.00", "Si -1.09 0.68 2.62", "C -2.92 0.03 -0.71", "C -1.31 2.66 -0.96", "Si 2.64 -1.92 -0.12", "C 1.72 -2.56 1.38"]}, "in_the_perfect_crystal": {"nearest_atoms": "3 C at 1.74 Å", "host_atoms_that_moved_over_0.3_bonds": 0, "Lowdin_charge_e": -0.25, "moment_added_to_the_cell_muB": 0.0, "charge_correction_eV": 0.07, "atoms": ["B 0.00 0.00 0.00", "C 1.68 0.43 0.00", "C -0.84 0.44 1.46", "C -0.84 0.44 -1.46", "Si 0.94 1.15 -1.63", "Si 0.94 1.15 1.64", "Si -1.89 1.15 0.00", "Si -0.85 -1.50 -1.47", "Si -0.85 -1.50 1.47", "Si 1.70 -1.50 0.00", "C 0.91 -2.13 -1.58", "C 0.91 -2.13 1.58", "C -1.82 -2.13 0.00"]}}, "run_times": ["r²SCAN relaxation of the host alone in the dipole's cell, with a search for lower electronic states, in our DFT code (896 atoms): 552 s on 32 vCPUs (AMD EPYC).", "a search of a defect's sites and shapes, with the learned potential PET-MAD, 2 runs (896 atoms): 539 to 729 s each on 16 vCPUs (AMD EPYC).", "r²SCAN relaxation of the defect in the dipole's cell, with a search for lower electronic states, in our DFT code, 24 runs (897 atoms): 34 to 87 s each on one H100.", "relaxations with a learned potential, and not DFT, 19 runs (897 atoms): 14 to 41 s each on one shared H100.", "r²SCAN relaxation of the host after the guest has left, in the dipole's cell, with a search for lower electronic states, in our DFT code, 7 runs (896 atoms): 33 to 40 s each on one H100.", "HSE06 single point of the defect in the dipole's cell, with a search for lower electronic states, in our DFT code, 4 runs (897 atoms): 61 to 63 s each on one H100.", "HSE06 single point of the host alone in the dipole's cell, with a search for lower electronic states, in our DFT code (896 atoms): 57 s on one H200.", "r²SCAN relaxation of carriers that the clean core traps, in the dipole's cell, with a search for lower electronic states, in our DFT code, 2 runs (896 atoms): 548 to 551 s each on 32 vCPUs (AMD EPYC).", "HSE06 single point of carriers that the clean core traps, in the dipole's cell, with a search for lower electronic states, in our DFT code (896 atoms): 56 s on one H200.", "dielectric-dependent r²SCAN hybrid single point of the defect in the dipole's cell, with a search for lower electronic states, in our DFT code (897 atoms): 86 s on one H100.", "dielectric-dependent r²SCAN hybrid single point of the host alone in the dipole's cell, with a search for lower electronic states, in our DFT code (896 atoms): 78 s on one H200.", "r²SCAN relaxation of the host alone in the perfect supercell, with a search for lower electronic states, in our DFT code (896 atoms): 455 s on 32 vCPUs (AMD EPYC).", "r²SCAN relaxation of the defect in the perfect supercell, with a search for lower electronic states, in our DFT code, 31 runs (897 atoms): 32 to 83 s each on one H100.", "HSE06 single point of the defect in the perfect supercell, with a search for lower electronic states, in our DFT code, 4 runs (897 atoms): 61 to 62 s each on one H100.", "HSE06 single point of the host alone in the perfect supercell, with a search for lower electronic states, in our DFT code (896 atoms): 61 s on one H200.", "dielectric-dependent r²SCAN hybrid single point of the defect in the perfect supercell, with a search for lower electronic states, in our DFT code (897 atoms): 85 s on one H100.", "dielectric-dependent r²SCAN hybrid single point of the host alone in the perfect supercell, with a search for lower electronic states, in our DFT code (896 atoms): 88 s on one H100."]}